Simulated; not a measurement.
{"formula": "Sr3Au3Zn2", "space_group": "Cmcm", "property": "Bader charges", "method": {"name": "r²SCAN, with Bader's analysis of the density", "program": "our DFT code", "known_error": "In our tests on over 100 crystals, our DFT code's and VASP's mean charges of an element differed by 0.01 e in the median, and by about 0.3 e at most, in perchlorates, where our DFT code's match a calculation with all the electrons."}, "notes": ["Sites are numbered by element in the order of the structure's list, and are given only where an element's atoms differ by 0.05 e or more.", "A Bader charge is not an oxidation state: in a salt it's usually smaller, and in an alloy it also counts how the atoms share the space.", "Our own script averages the atoms' charges, and gives any maximum of the density on a bond between two like atoms of a non-metal or metalloid to those atoms.", "Electrons between the atoms, as in an electride, count as an atom's unless the density has a maximum there.", "The values leave out spin–orbit coupling."], "values": {"mean_charges_e": {"Sr": 1.36, "Au": -1.32, "Zn": -0.05}, "charges_of_unlike_sites_e": {"Au1": -1.61, "Au2": -1.18}, "mean_basin_volumes_Å3": {"Sr": 20.5, "Au": 33.8, "Zn": 19.8}}, "structure": {"cell": {"a": 4.592, "b": 11.318, "c": 15.583}, "sites": [["Sr", "4c", 0, 0.1231, 0.25], ["Sr", "8f", 0, 0.4108, 0.1044], ["Au", "4c", 0, 0.8224, 0.25], ["Au", "8f", 0, 0.1216, 0.0416], ["Zn", "8f", 0, 0.2902, 0.5954]], "relaxed_in": "r²SCAN", "starting_structure": "a calculated one from the Alexandria database"}, "ground_state": {"method": "r²SCAN", "program": "our DFT code", "energy_above_hull_meV_per_atom": 15, "magnetic_order": "none"}, "run_times": {"this_property": ["Our DFT code, r²SCAN single point with Bader charges (16 atoms, 288 k-points): 25 s on 16 vCPUs (AMD EPYC)."]}}